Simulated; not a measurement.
{"formula": "Zr2CrPt", "space_group": "P4/mmm", "property": "magnetic ground state among collinear orders", "method": {"name": "r²SCAN", "program": "dft", "known_error": "On metals of V to Ni other than oxides and halides in our tests, it told rightly whether a magnet has a net moment or is an antiferromagnet in 82 of 96, made strong magnets' net moments 14% too large on average, and gave moments to 13 of 22 that have no magnetic order. Its competing phases and elements may have used any of our builds. Put on one zero, their energies agreed within 0.13 meV per atom in nine of ten, but about one magnetic run in fifty ended in another state."}, "notes": ["The moments are spins alone, and a site's is that within a sphere whose radius is about 0.4 of its atom's shortest bond.", "The values with spin–orbit coupling rest on a further run, with no atom moved and the spins started along c. All the others leave it out.", "Moments that are too large can reverse the polarisation's sign, as they do in iron.", "r²SCAN puts the magnetic metals Cr, Fe and Co too low in energy beside many of their compounds, so one that has been made can seem unstable, most of all where that element is among its competing phases.", "In our tests r²SCAN made most magnetic metals' net moments too large, a few by over half. A weak moment can be several times too large, and even a large one may not be real."], "caution": "Some of these results are doubtful; see the notes after them.", "values": {"magnetic_order": "ferromagnetic", "kind_of_order_is_decided_in_this_method": false, "net_moment_μB_per_formula_unit": 0.68, "magnetisation_T": 0.11, "site_moments_μB": {"Zr": -0.25, "Cr": 1.45}, "spin_polarisation_at_fermi_level_percent": -39, "with_spin_orbit": {"sizes_of_spin_moments_μB": {"Zr": 0.25, "Cr": 1.48}, "net_spin_moment_μB_per_formula_unit": 0.73}, "without_it_on_the_same_k_points": {"sizes_of_spin_moments_μB": {"Zr": 0.25, "Cr": 1.47}, "net_spin_moment_μB_per_formula_unit": 0.71}, "list_of_orders": [{"order": "parallel spins", "energy_meV_per_magnetic_atom": 0}, {"order": "spins opposed in none of the Cr–Cr pairs at 3.32 Å and half at 6.48 Å", "energy_meV_per_magnetic_atom": 6.1}, {"order": "spins opposed in none of the Cr–Cr pairs at 3.32 Å and all at 6.48 Å", "energy_meV_per_magnetic_atom": 16.7}, {"order": "spins opposed in half of the Cr–Cr pairs at 3.32 Å and all at 6.48 Å", "energy_meV_per_magnetic_atom": 78}, {"order": "spins opposed in all of the Cr–Cr pairs at 3.32 Å and all at 6.48 Å (1.0 μB on Cr)", "energy_meV_per_magnetic_atom": 114}]}, "structure": {"cell": {"a": 3.316, "c": 6.481}, "sites": [["Zr", "2g", 0, 0, 0.2425], ["Cr", "1c", 0.5, 0.5, 0], ["Pt", "1d", 0.5, 0.5, 0.5]], "relaxed_in": "r²SCAN", "starting_structure": "a guess, made by putting other elements into a known structure and scaling its cell"}, "ground_state": {"method": "r²SCAN", "program": "dft", "energy_above_hull_meV_per_atom": 172}, "notes_on_the_results": {"notes": ["By their coarse meshes of k-points, the list's energies can be several meV off.", "The polarisation is averaged over about 0.1 eV, and is negative since it favours the minority spin.", "The magnetic order is undecided, since the lowest states are too close to rank with confidence. One of them has opposed spins and no net moment, and the values are for another. The opposed moments on Zr are too small to count in the order's name, and over 0.5 μB they would make it ferrimagnetic.", "This is the lowest state found from 12 collinear starts. The list's distances and energies, per Cr, are from rougher runs with fewer k-points, on the structure relaxed from parallel spins. With the two compared states relaxed and with the full k-points, the best other state of short period (spins opposed in none of the pairs at 3.32 Å and all at 6.48 Å) lies 10.3 meV per Cr higher. An order that turns over less often, as with two layers up and two down, or unevenly, as with one spin in four, lies closer to parallel spins, at +3.8 meV per Cr with the full k-points, but isn't counted as the best other state. The list leaves out further states, from +82 up."]}}